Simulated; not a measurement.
{"material": "amorphous SiO₂/largely crystalline HfO₂ with an oxide layer of 75% Ho and 25% Ce", "family": "dipole layers between amorphous silica and largely crystalline hafnia", "design": {"dopant": "Ho", "codopant": "Ce", "share": 25}, "added_cations_1e14_per_cm2": {"Ce": 1.81, "Ho": 5.44}, "method": "Learned potentials made this structure. NEP89 quenched the two films, and PET-MAD relaxed them, and then, with every mass set to 25 u, melted the middle of the stack at 5000 K, held it at 3200 K for 4.5 ps, cooled it to 1400 K in 9 ps and then to 100 K, and relaxed it. r²SCAN in our DFT code at 500 eV (PAW, Γ point, dipole correction) then relaxed it for up to 12 steps, towards 0.12 eV/Å. Atoms tagged 0 stayed where the potentials put them, and those tagged 2 moved as one body. The undoped stacks' and crystalline oxides' values were calculated beforehand in our DFT code, with the same PAW files. A threshold shift is the vacuum step of a blank, which is the same stack with a layer of HfO₂, less this stack's. The learned potential is poor for open 4f shells, so it melted Y in place of Ho, and only the DFT relaxation tells the two apart. There Ho is trivalent, with its 4f electrons held in the core, so their levels are left out of the gap.", "check_against_measurements": "This method missed its check: for six elements, differences between mean shifts were 0.32 V off, where 0.25 was allowed and predicting no change gives 0.44. That supports a large change's direction, and not its size. The other quantities are unchecked. No measured shift was compared for Ce. No measured shift was compared for Ho.", "limits": "There is no silicon channel, gate metal or fixed charge, and the layer was put at the interface by hand. The potentials have no explicit long-range electrostatics. PET-MAD's energies favour large dipoles more than r²SCAN's do, so it probably exaggerates differences between layers. The slab's free faces can set its gap. The melt's height is fixed by an assumed volume for each oxide, which the added thickness mostly repeats.", "note": "This is one small glass. Its step scatters from glass to glass by 0.6 to 1.2 V, depending on the layer, so only the mean of many is a prediction. A state's shares are as our DFT code divides it among the atoms, and another division would give other shares.", "caution": "Some of these results are doubtful; see the notes after them.", "zero_of_the_shifts": "The blank only adds HfO₂ to HfO₂, which should shift nothing, yet its vacuum step lies 0.26 ± 0.05 V from that of the stack with no layer, for an unknown cause. So the zero of these shifts is unsure by about that much, and those from the blank were mostly more negative than the measured ones.", "threshold_shift_of_all_cells_V": {"mean": -0.411, "standard_error": 0.067, "cells": 126, "mean_from_the_stack_with_no_layer": -0.133}, "r2SCAN": {"vacuum_step_hafnia_less_silica_eV": -1.218, "slab_gap_eV": 1.939, "highest_filled_state_shares": {"Si": 0.01, "O": 0.9, "Hf": 0.02, "Ho": 0.01, "Ce": 0.06}, "lowest_empty_state_shares": {"Si": 0.0, "O": 0.04, "Hf": 0.0, "Ho": 0.0, "Ce": 0.96}, "threshold_shift_V": -0.29, "largest_force_left_eV_per_angstrom": 1.43, "dopants": {"Ce": {"effective_coordination_number": 4.74, "oxygen_bond_angstrom": 2.206, "share_of_its_oxygens_on_Si": 0.4, "share_of_its_oxygens_on_Hf": 0.5}, "Ho": {"effective_coordination_number": 5.96, "oxygen_bond_angstrom": 2.255, "share_of_its_oxygens_on_Si": 0.46, "share_of_its_oxygens_on_Hf": 0.54}}, "Si_O_Si_bridges": 42, "oxygens_on_one_Si": 12, "O_O_bonds": 0}, "structure_from_the_learned_potentials": {"cell_angstrom": [10.5, 10.5, 29.0], "elements": "Si O O O O O O Si O Si O O Si O Si Si O O O O O O O Si O Si Si Si O Si O O Si O Si O O O Si Si O O O O O O Si Si O O O O O O Si Si O O O O O Si Si O O O O Si O Si O Si O Hf Hf O Hf Hf Hf O O Hf Hf O O Hf Hf O Hf O O O O O O O Hf O Hf Hf O O O Hf O O O O O O Hf O O Hf O O O Hf O O O Hf O O O Hf O Hf O O O O O O O Hf Hf O Hf Hf O O O O O O O O Ho O Ce Ho Ce O O O Ho O O Ho Ho Ho O O O", "tags": "000101010101000101100110101010011100000101101001111000110010110010111110122221212221221211212122211112212211221111111222222112211121212112212111111111111111111111111", "positions_angstrom": [[4.192, 7.309, 6.325], [10.113, 2.678, 7.001], [5.676, 0.878, 5.203], [5.423, 4.278, 11.79], [7.445, 2.252, 6.709], [3.455, 5.843, 11.555], [2.158, 2.069, 6.48], [3.541, 7.485, 11.442], [2.629, 6.923, 6.098], [0.958, 2.404, 12.711], [1.363, 6.406, 8.426], [3.637, 8.076, 12.928], [7.486, 5.762, 8.66], [6.693, 7.176, 8.546], [5.198, 10.013, 6.022], [8.386, 0.311, 9.839], [8.448, 8.192, 6.459], [7.695, 5.538, 10.256], [8.197, 8.03, 11.362], [10.499, 6.681, 6.058], [5.989, 3.708, 5.335], [3.653, 3.376, 10.203], [10.349, 7.979, 10.068], [3.377, 1.341, 7.275], [2.124, 4.96, 15.538], [1.363, 6.176, 6.798], [2.146, 3.366, 15.405], [5.959, 2.256, 6.085], [2.298, 7.826, 10.488], [1.162, 3.162, 7.161], [6.44, 9.789, 7.043], [9.028, 5.762, 12.483], [1.06, 6.937, 9.926], [9.595, 10.363, 10.825], [8.837, 1.728, 7.306], [5.156, 6.067, 5.966], [8.263, 9.516, 8.862], [6.666, 4.734, 7.706], [5.213, 7.354, 9.163], [0.136, 5.417, 12.402], [4.788, 8.552, 5.419], [1.014, 7.471, 16.195], [4.889, 5.719, 9.506], [4.737, 2.256, 7.186], [7.094, 0.484, 10.75], [1.644, 3.34, 8.717], [6.424, 5.077, 6.111], [6.871, 0.68, 12.37], [10.348, 1.404, 13.357], [4.634, 5.652, 14.154], [0.028, 3.777, 12.629], [8.926, 6.031, 7.976], [8.643, 1.626, 8.914], [3.774, 10.405, 6.691], [5.741, 5.137, 13.117], [7.879, 6.464, 11.594], [4.245, 7.67, 7.923], [7.83, 5.786, 5.611], [4.864, 8.063, 10.576], [1.404, 4.589, 6.475], [0.866, 6.124, 13.607], [9.662, 8.807, 11.293], [8.938, 6.659, 6.466], [8.978, 0.225, 6.694], [1.32, 10.274, 15.255], [2.813, 1.052, 8.773], [0.709, 5.676, 10.901], [2.419, 2.388, 9.789], [1.613, 2.074, 11.209], [4.332, 4.758, 10.69], [6.512, 6.532, 12.522], [8.029, 9.513, 7.251], [2.88, 9.354, 17.906], [9.744, 1.264, 23.37], [4.496, 9.097, 22.269], [0.998, 7.658, 23.794], [6.245, 1.262, 23.371], [0.961, 2.789, 18.537], [9.744, 6.513, 23.369], [4.428, 9.317, 20.112], [2.746, 7.981, 21.977], [7.994, 9.1, 22.272], [2.746, 6.51, 23.366], [4.49, 1.388, 19.776], [0.992, 5.218, 23.736], [0.995, 3.847, 22.268], [8.076, 8.165, 18.28], [7.99, 5.22, 23.743], [2.765, 0.129, 19.641], [1.106, 9.321, 20.058], [7.996, 2.412, 23.796], [2.724, 6.803, 18.151], [6.246, 2.733, 21.981], [4.621, 6.57, 19.7], [7.996, 7.662, 23.797], [4.495, 7.659, 23.795], [7.994, 3.85, 22.27], [6.535, 6.677, 17.862], [6.744, 0.17, 16.51], [6.087, 0.079, 19.698], [8.013, 9.537, 20.044], [2.745, 2.73, 21.976], [4.493, 2.409, 23.795], [4.495, 7.846, 18.099], [7.99, 10.471, 23.745], [9.733, 0.011, 21.785], [5.187, 9.933, 15.35], [4.553, 4.068, 20.081], [0.998, 2.409, 23.794], [2.741, 0.006, 21.784], [2.748, 5.477, 19.68], [7.154, 1.155, 18.418], [5.955, 4.042, 17.814], [4.306, 2.798, 18.272], [2.69, 4.036, 18.272], [0.92, 6.625, 19.777], [9.89, 9.314, 18.191], [0.996, 9.097, 22.268], [9.744, 7.985, 21.981], [6.24, 0.01, 21.785], [0.992, 10.468, 23.738], [4.495, 3.848, 22.268], [2.742, 5.256, 21.783], [7.956, 1.622, 15.79], [2.09, 2.724, 13.856], [6.246, 6.51, 23.37], [6.239, 5.259, 21.783], [6.314, 5.399, 19.592], [7.711, 10.067, 13.347], [10.044, 4.297, 18.133], [4.496, 10.468, 23.74], [9.75, 1.667, 18.415], [6.246, 7.984, 21.981], [6.142, 9.24, 18.139], [9.733, 5.26, 21.784], [9.691, 5.55, 19.69], [9.941, 0.134, 19.675], [9.745, 2.735, 21.981], [2.745, 1.261, 23.368], [1.021, 7.974, 18.154], [4.495, 5.217, 23.739], [8.419, 4.568, 15.998], [7.963, 4.102, 19.973], [0.988, 4.094, 20.189], [10.326, 8.795, 12.767], [9.638, 6.812, 17.912], [1.104, 1.342, 20.045], [8.019, 9.097, 16.32], [8.175, 3.021, 17.704], [4.534, 7.209, 16.212], [9.896, 9.985, 14.508], [2.725, 6.847, 14.752], [3.268, 0.432, 16.045], [5.354, 0.181, 12.605], [2.542, 1.457, 18.032], [7.986, 6.723, 19.894], [8.506, 3.06, 14.151], [4.989, 1.145, 17.18], [0.812, 2.97, 16.273], [6.067, 5.44, 16.038], [10.445, 5.45, 16.222], [5.713, 8.874, 13.516], [7.323, 2.144, 12.755], [3.53, 2.751, 15.994], [6.781, 4.444, 14.106]]}, "structure_after_r2SCAN": {"cell_angstrom": [10.5, 10.5, 29.0], "elements": "Si O O O O O O Si O Si O O Si O Si Si O O O O O O O Si O Si Si Si O Si O O Si O Si O O O Si Si O O O O O O Si Si O O O O O O Si Si O O O O O Si Si O O O O Si O Si O Si O Hf Hf O Hf Hf Hf O O Hf Hf O O Hf Hf O Hf O O O O O O O Hf O Hf Hf O O O Hf O O O O O O Hf O O Hf O O O Hf O O O Hf O O O Hf O Hf O O O O O O O Hf Hf O Hf Hf O O O O O O O O Ho O Ce Ho Ce O O O Ho O O Ho Ho Ho O O O", "tags": "000101010101000101100110101010011100000101101001111000110010110010111110122221212221221211212122211112212211221111111222222112211121212112212111111111111111111111111", "positions_angstrom": [[4.192, 7.309, 6.325], [10.113, 2.678, 7.001], [5.676, 0.878, 5.203], [5.803, 4.066, 11.376], [7.445, 2.252, 6.709], [3.773, 5.655, 11.689], [2.158, 2.069, 6.48], [3.764, 7.301, 11.546], [2.629, 6.923, 6.098], [1.23, 2.249, 12.413], [1.363, 6.406, 8.426], [4.071, 7.77, 13.052], [7.486, 5.762, 8.66], [6.693, 7.176, 8.546], [5.198, 10.013, 6.022], [8.363, 0.29, 9.88], [8.448, 8.192, 6.459], [7.859, 5.536, 10.208], [8.328, 8.077, 11.518], [10.499, 6.681, 6.058], [5.989, 3.708, 5.335], [3.699, 3.33, 10.169], [10.49, 7.909, 10.205], [3.377, 1.341, 7.275], [2.677, 4.441, 15.242], [1.363, 6.176, 6.798], [2.925, 2.928, 14.782], [5.959, 2.256, 6.085], [2.476, 7.646, 10.641], [1.162, 3.162, 7.161], [6.44, 9.789, 7.043], [9.437, 5.887, 12.254], [1.203, 6.877, 9.96], [9.615, 10.35, 10.825], [8.837, 1.728, 7.306], [5.156, 6.067, 5.966], [8.263, 9.516, 8.862], [6.666, 4.734, 7.706], [5.213, 7.354, 9.163], [0.416, 5.211, 12.228], [4.788, 8.552, 5.419], [2.01, 7.273, 15.563], [4.847, 5.717, 9.434], [4.737, 2.256, 7.186], [7.098, 0.382, 10.898], [1.644, 3.34, 8.717], [6.424, 5.077, 6.111], [6.781, 0.495, 12.54], [10.832, 1.194, 13.199], [5.312, 4.732, 14.001], [0.175, 3.556, 12.327], [8.926, 6.031, 7.976], [8.643, 1.626, 8.914], [3.774, 10.405, 6.691], [6.319, 4.686, 12.764], [8.146, 6.454, 11.515], [4.245, 7.67, 7.923], [7.83, 5.786, 5.611], [4.988, 8.001, 10.62], [1.404, 4.589, 6.475], [1.219, 5.725, 13.481], [9.837, 8.831, 11.4], [8.938, 6.659, 6.466], [8.978, 0.225, 6.694], [2.481, 9.872, 14.645], [2.813, 1.052, 8.773], [1.014, 5.479, 10.756], [2.482, 2.376, 9.69], [1.644, 1.819, 10.931], [4.5, 4.654, 10.609], [6.739, 6.333, 12.373], [8.029, 9.513, 7.251], [4.039, 8.867, 17.328], [11.067, 0.882, 22.655], [5.819, 8.716, 21.554], [2.32, 7.277, 23.079], [7.568, 0.88, 22.656], [2.248, 2.367, 17.827], [11.067, 6.132, 22.654], [5.737, 8.93, 19.423], [4.069, 7.599, 21.262], [9.317, 8.718, 21.558], [4.068, 6.128, 22.651], [5.81, 0.97, 19.111], [2.315, 4.836, 23.021], [2.318, 3.465, 21.553], [9.324, 7.803, 17.643], [9.313, 4.838, 23.028], [4.083, -0.284, 18.936], [2.367, 8.911, 19.382], [9.319, 2.031, 23.082], [4.013, 6.3, 17.044], [7.568, 2.351, 21.266], [5.855, 6.243, 18.763], [9.319, 7.28, 23.082], [5.817, 7.277, 23.08], [9.316, 3.468, 21.556], [7.866, 6.355, 17.093], [7.776, -0.209, 15.792], [7.392, -0.336, 19.051], [9.349, 9.158, 19.324], [4.068, 2.348, 21.261], [5.816, 2.027, 23.08], [5.742, 7.591, 17.158], [9.313, 10.089, 23.03], [11.056, -0.371, 21.071], [5.952, 9.301, 15.388], [5.854, 3.732, 19.418], [2.32, 2.027, 23.079], [4.063, -0.376, 21.069], [4.079, 5.097, 18.876], [8.239, 0.842, 17.756], [7.239, 3.722, 17.25], [5.665, 2.367, 17.681], [4.042, 3.589, 17.561], [2.325, 6.226, 19.0], [11.239, 9.048, 17.369], [2.318, 8.715, 21.554], [11.067, 7.603, 21.266], [7.563, -0.372, 21.07], [2.315, 10.086, 23.023], [5.818, 3.466, 21.553], [4.064, 4.874, 21.069], [9.292, 1.099, 15.352], [2.547, 2.712, 13.196], [7.568, 6.129, 22.655], [7.562, 4.877, 21.068], [7.598, 5.088, 18.895], [7.726, 9.995, 13.512], [11.298, 3.929, 17.333], [5.818, 10.086, 23.026], [10.941, 1.353, 17.932], [7.569, 7.602, 21.267], [7.423, 8.886, 17.477], [11.056, 4.878, 21.069], [11.012, 5.117, 18.966], [11.254, -0.261, 18.988], [11.068, 2.353, 21.266], [4.068, 0.879, 22.653], [2.354, 7.632, 17.492], [5.818, 4.835, 23.024], [9.338, 4.061, 15.367], [9.282, 3.75, 19.258], [2.261, 3.729, 19.448], [10.645, 8.819, 12.783], [10.87, 6.496, 17.361], [2.437, 0.927, 19.304], [9.248, 8.738, 15.709], [9.387, 2.614, 17.135], [5.928, 6.858, 15.268], [10.955, 9.796, 14.662], [3.739, 6.225, 14.672], [4.421, 0.312, 15.12], [5.324, -0.153, 12.937], [3.962, 1.068, 17.357], [9.243, 6.348, 19.235], [9.035, 2.531, 13.703], [6.339, 1.207, 16.118], [2.0, 2.014, 15.728], [7.238, 4.968, 15.451], [11.176, 5.358, 15.484], [6.224, 8.34, 13.501], [7.088, 1.961, 13.016], [4.429, 2.401, 14.96], [7.753, 4.345, 13.391]]}, "notes_on_the_results": {"known_limit": "Where our DFT code holds a lanthanide's 4f shell in the core, it uses pslibrary's PAW files with an added f projector. That projector was set by agreement with VASP, so a repeat in VASP isn't wholly independent. "}, "run_times": ["melt and quench of 2 cells with the learned potential PET-MAD, 64 runs (165 atoms): 2,097 to 5,542 s each on 4 vCPUs (AMD EPYC, Intel Xeon).", "r²SCAN relaxation in our DFT code, 128 runs (165 atoms): 341 to 6,477 s each on 16 vCPUs (AMD EPYC, Intel Xeon).", "HSE06 single point in our DFT code, 4 runs (165 atoms): 601 to 777 s each on 16 vCPUs (AMD EPYC)."]}